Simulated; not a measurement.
{"formula": "Li4PdHgSn2", "space_group": "P-4m2", "property": "relaxed structure and formation energy", "method": {"name": "r²SCAN", "program": "our DFT code", "known_error": "On alloys and other crystals with few anions or none in our tests, it missed measured formation enthalpies by 0.05 eV per atom and volumes by 1.5% on average. Its competing phases and elements may have used any of our builds. Put on one zero, their energies agreed within 0.13 meV per atom in nine of ten, but about one magnetic run in fifty ended in another state."}, "notes": ["A learned potential took the relaxation's first steps, and DFT finished it. No distortion of lower symmetry was looked for, except any that an order of spins or orbitals brings, so the crystal may be unstable against one.", "The values with spin–orbit coupling rest on a further run, with no atom moved. All the others leave it out. In our tests on six compounds, our DFT code and VASP differed by 0.01 eV per atom on average in the coupling's effect on the formation energy.", "The hull is built from a list of measured and predicted phases of these elements, in the same method. Most of those were relaxed by a learned potential and then loosely by DFT, which in a few left the potential's cell as it was.", "In our tests the cohesive energies of 22 transition metals missed by 0.4 eV per atom on average, and a compound carries its elements' errors in proportion.", "The states at the Fermi level are averaged over about 0.1 eV.", "A label such as Li1 counts that element's sites, in the structure's order.", "Our list of phases has no other structure of this formula, so none was compared.", "r²SCAN puts grey tin, the reference for Sn, about 0.1 eV per atom too far below white tin, the metal (against the real difference in Mehl et al., arXiv:2010.07168). So a metal's formation energy can be about 0.1 eV too high for each Sn atom, as our fit to measured intermetallics also finds, with a wide scatter. That changes its energy above the hull only where elemental Sn is a competing phase."], "structure": {"cell": {"a": 4.579, "c": 6.64}, "sites": [["Li", "1a", 0, 0, 0], ["Li", "1c", 0.5, 0.5, 0.5], ["Li", "2g", 0, 0.5, 0.2354], ["Pd", "1b", 0.5, 0.5, 0], ["Hg", "1d", 0, 0, 0.5], ["Sn", "2g", 0, 0.5, 0.7731]], "relaxed_in": "r²SCAN", "before_relaxation": {"source": "a calculated one from the Open Quantum Materials Database", "space_group": "P-4m2", "cell": {"a": 4.578, "c": 6.669}, "sites": [["Li", "1a", 0, 0, 0], ["Li", "1c", 0.5, 0.5, 0.5], ["Li", "2g", 0, 0.5, 0.2335], ["Pd", "1b", 0.5, 0.5, 0], ["Hg", "1d", 0, 0, 0.5], ["Sn", "2g", 0, 0.5, 0.7734]]}}, "values": {"formation_energy_eV_per_atom": -0.495, "energy_above_hull_meV_per_atom": 0, "cohesive_energy_eV_per_atom": 2.67, "band_gap_eV": 0.0, "states_at_fermi_level_per_eV_per_atom": 0.25, "unenhanced_sommerfeld_coefficient_mJ_per_K2_per_mol_of_atoms": 0.59, "density_g_per_cm3": 6.82, "volume_Å3_per_atom": 17.4, "magnetic_order": "none", "formation_energy_with_spin_orbit_eV_per_atom": -0.509, "band_gap_with_spin_orbit_eV": 0.0, "states_at_fermi_level_with_spin_orbit_per_eV_per_atom": 0.25, "dimensions_of_bonding": 3, "is_polar": false, "nearest_neighbours_Å": {"Li–Sn": 2.74, "Pd–Sn": 2.74, "Li–Li": 2.77, "Li–Hg": 2.89}, "neighbours": {"Li1": "4 Sn at 2.74 Å, 4 Li at 2.77 Å, 4 Pd at 3.24 Å and 2 Hg at 3.32 Å", "Li2": "4 Li at 2.89 Å, 4 Sn at 2.92 Å, 4 Hg at 3.24 Å and 2 Pd at 3.32 Å", "Li3": "4 Li (2 at 2.77 and 2 at 2.89 Å), 2 Pd at 2.77 Å, 2 Hg at 2.89 Å and 5 Sn (1 at 3.07 and 4 at 3.24 Å) [1 more Sn at 3.57 Å]", "Pd": "4 Sn at 2.74 Å and 10 Li (4 at 2.77, 4 at 3.24 and 2 at 3.32 Å)", "Hg": "10 Li (4 at 2.89, 4 at 3.24 and 2 at 3.32 Å) and 4 Sn at 2.92 Å", "Sn": "9 Li at 2.74 to 3.24 Å, 2 Pd at 2.74 Å and 2 Hg at 2.92 Å [1 more Li at 3.57 Å]"}, "lowest_mixture_of_other_formulas": [{"formula": "Li3Pd2Sn2", "space_group": "R-3m", "share_of_atoms": 0.302, "formation_energy_eV_per_atom": -0.599, "structure_is_from": "Alexandria"}, {"formula": "Li6Hg5Sn", "space_group": "Immm", "share_of_atoms": 0.3, "formation_energy_eV_per_atom": -0.373, "structure_is_from": "Alexandria"}, {"formula": "Li7Sn3", "space_group": "P2_1/m", "share_of_atoms": 0.204, "formation_energy_eV_per_atom": -0.431, "structure_is_from": "the Materials Project"}, {"formula": "Li2PdSn2", "space_group": "I4_1/amd", "share_of_atoms": 0.193, "formation_energy_eV_per_atom": -0.5, "structure_is_from": "OQMD"}], "energy_above_that_mixture_meV_per_atom": -17}, "notes_on_the_results": {"notes": ["The formation energy is relative to bcc Li, fcc Pd (ferromagnetic in r²SCAN, unlike the real metal; the moments lower that metal by about 10 meV per Pd atom), solid Hg and grey Sn.", "The relaxed crystal is itself among the listed phases, one from OQMD.", "No lower state came from starting with parallel or opposed spins."]}, "run_times": {"relaxation_and_ground_state": ["The learned potential PET-MAD, first guess at the structure, which DFT may not use (8 atoms): 12 s on 4 vCPUs (AMD EPYC).", "Our DFT code, r²SCAN single point, 8 runs: from 11 s (8 atoms, 256 k-points, light settings) to 26 s (16 atoms, 128 k-points, spin-polarised, light settings) on 4 vCPUs (Intel Xeon), summing to 2.6 min.", "Our DFT code, r²SCAN single point (16 atoms, 128 k-points, spin-polarised, light settings): 15 s on 16 vCPUs (Intel Xeon).", "Our DFT code, r²SCAN relaxation (8 atoms, 256 k-points, 4 steps): 21 s on 4 vCPUs (Intel Xeon).", "Our DFT code, r²SCAN relaxation (8 atoms, 640 k-points, 4 steps): 9 s on 16 vCPUs (Intel Xeon).", "Our DFT code, r²SCAN single point with band energies (8 atoms, 288 k-points, bands at 157 k-points): 22 s on 4 vCPUs (Intel Xeon).", "Our DFT code, r²SCAN single point with density of states (8 atoms, 245 k-points, 1,960-point k-mesh for the density of states): 20 s on 4 vCPUs (Intel Xeon).", "Our DFT code, r²SCAN+SOC single point with density of states (8 atoms, 245 k-points, 1,960-point k-mesh for the density of states): 54 s on 16 vCPUs (Intel Xeon).", "Together these used 36 vCPU-minutes."]}}